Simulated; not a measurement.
{"formula": "BiTe2Br4", "space_group": "P-1", "property": "band gap under pressure", "method": {"name": "r²SCAN+rVV10, from cells of slightly less and more volume with the shape and atoms relaxed, at 0 K", "program": "dft", "known_error": "In our tests of r²SCAN on nine mostly stiff crystals without moments, the gap's dE/d ln V was on average 1.0 eV from the measured one and its dE/dP 7 meV per GPa, though a soft crystal's error per GPa can be many times that."}, "notes": ["Its molecules, chains or layers are only weakly bound to one another, so the modulus, and any slope per GPa, is rough.", "The slopes leave out spin–orbit coupling, which can change them."], "caution": "Some of these results are doubtful; see the notes after them.", "structure": {"cell": {"a": 7.179, "b": 7.677, "c": 9.169, "alpha": 93.23, "beta": 102.15, "gamma": 93.12}, "sites": [["Bi", "2i", 0.2156, 0.4068, 0.3854], ["Te", "2i", 0.2676, 0.8679, 0.0112], ["Te", "2i", 0.3878, 0.0459, 0.7999], ["Br", "2i", 0.0556, 0.0654, 0.3215], ["Br", "2i", 0.1337, 0.4452, 0.7052], ["Br", "2i", 0.2966, 0.4149, 0.113], ["Br", "2i", 0.4288, 0.7533, 0.4629]], "relaxed_in": "r²SCAN+rVV10", "starting_structure": "a calculated one from the Materials Project"}, "values": {"gap_slope_with_pressure_meV_per_GPa": null, "gap_slope_with_log_volume_eV": null, "least_direct_gap_slope_with_log_volume_eV": 2.46, "hydrostatic_bulk_modulus_GPa": 16.8}, "ground_state": {"method": "r²SCAN+rVV10", "program": "dft", "energy_above_hull_meV_per_atom": 18, "band_gap_eV": 1.1, "band_gap_with_spin_orbit_eV": 1.09, "magnetic_order": "none"}, "notes_on_the_results": {"notes": ["With 2% less and more volume (steps of 0.02 in ln V), and the shape and atoms relaxed, the pressure changes by +0.36 and −0.32 GPa, which is a bulk modulus of 16.8 GPa. Each 1% of volume changes a by 0.51%, b by 0.42% and c by 0.13%, and the angles too.", "The r²SCAN+rVV10 gap changes by −53 meV when squeezed and by +35 meV when stretched. Those make no single slope. The squeezed side alone gives a dE/d ln V of 2.63 eV and the stretched side 1.77, and neither counts as a result.", "The least direct gap changes by −53 meV when squeezed and by +46 meV when stretched, so its dE/d ln V is 2.46 eV and its dE/dP is −146.9 meV per GPa.", "The remaining notes are on the crystal's structure and ground state.", "Spin–orbit coupling narrows the gap in r²SCAN+rVV10 little, if at all. In our tests on such compounds of Pb, Bi or Po, that gap was typically 20 to 30% narrower than HSE06's, which may itself be too wide."]}, "run_times": {"this_property": ["r²SCAN+rVV10 relaxation in a fixed cell, 11 runs (14 atoms, 80 k-points): from 17 s (1 step) to 48 s (6 steps) on 16 vCPUs (AMD EPYC), summing to 6.5 min.", "r²SCAN+rVV10 single point with band energies, 3 runs (14 atoms, 24 k-points): from 10 s (bands at 38 k-points) to 14 s (bands at 41 k-points) on 16 vCPUs (AMD EPYC), summing to 38 s.", "Together these used 1.9 vCPU-hours."]}}